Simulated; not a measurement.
{"formula": "BaPt2SnBi", "space_group": "P2_1/m", "property": "relaxed structure and formation energy", "method": {"name": "r²SCAN+rVV10", "program": "dft"}, "notes": ["A learned potential took the relaxation's first steps, and DFT finished it. No distortion of lower symmetry was looked for, except any that an order of spins or orbitals brings, so the crystal may be unstable against one.", "The values with spin–orbit coupling rest on a further run, with no atom moved. All the others leave it out. In our tests on four compounds of Pb, formation energies lay 0.12 eV per atom below measured enthalpies on average without the coupling, and 0.03 below with it.", "The hull is built from a list of measured and predicted phases of these elements, in the same method. Most of those were relaxed by a learned potential and then loosely by DFT, which in a few left the potential's cell as it was.", "In our tests the cohesive energies of 22 transition metals missed by 0.4 eV per atom on average, and a compound carries its elements' errors in proportion.", "Without spin–orbit coupling, which lowers free atoms of Tl, Pb, Bi and Po, the cohesive energy is too high.", "The states at the Fermi level are averaged over about 0.1 eV.", "A label such as Pt1 counts that element's sites, in the structure's order.", "The formation energy is relative to bcc Ba, fcc Pt, grey Sn and rhombohedral Bi."], "values": {"formation_energy_eV_per_atom": -0.783, "energy_above_hull_meV_per_atom": 11, "cohesive_energy_eV_per_atom": 4.88, "band_gap_eV": 0.0, "states_at_fermi_level_per_eV_per_atom": 0.45, "unenhanced_sommerfeld_coefficient_mJ_per_K2_per_mol_of_atoms": 1.05, "density_g_per_cm3": 11.41, "volume_Å3_per_atom": 24.88, "magnetic_order": "none", "formation_energy_with_spin_orbit_eV_per_atom": -0.726, "band_gap_with_spin_orbit_eV": 0.0, "states_at_fermi_level_with_spin_orbit_per_eV_per_atom": 0.46, "dimensions_of_bonding": 3, "is_polar": false, "nearest_neighbours_Å": {"Pt–Sn": 2.69, "Pt–Bi": 2.76, "Ba–Pt": 3.24}, "neighbours": {"Ba": "9 Pt at 3.24 to 3.95 Å, 4 Bi (2 at 3.56 and 2 at 3.75 Å) and 4 Sn (2 at 3.61, 1 at 3.64 and 1 at 3.65 Å) [1 more Bi at 4.03 Å]", "Pt1": "4 Sn (2 at 2.69, 1 at 2.71 and 1 at 2.72 Å), 1 Bi at 2.82 Å and 4 Ba (2 at 3.70 and 2 at 3.72 Å)", "Pt2": "4 Bi (1 at 2.76, 2 at 2.78 and 1 at 2.82 Å), 2 Pt at 2.95 Å and 4 Ba (1 at 3.24, 2 at 3.62 and 1 at 3.92 Å) [2 more Pt at 3.92 Å]", "Sn": "4 Pt (2 at 2.69, 1 at 2.71 and 1 at 2.72 Å), 4 Sn (2 at 3.39 and 2 at 3.41 Å) and 4 Ba (2 at 3.61, 1 at 3.64 and 1 at 3.65 Å)", "Bi": "5 Pt (1 at 2.76, 2 at 2.78 and 2 at 2.82 Å) and 4 Ba (2 at 3.56 and 2 at 3.75 Å) [1 more Ba at 4.03 Å]"}, "lowest_mixture_of_other_formulas": [{"formula": "BaPt2Bi2", "space_group": "P2_1/m", "share_of_atoms": 0.5, "formation_energy_eV_per_atom": -0.691, "structure_is_by_analogy": true}, {"formula": "BaPt2Sn2", "space_group": "P2_1/m", "share_of_atoms": 0.5, "formation_energy_eV_per_atom": -0.877, "structure_is_from": "OQMD"}], "energy_above_that_mixture_meV_per_atom": 1}, "structure": {"cell": {"a": 4.844, "b": 4.77, "c": 10.774, "beta": 91.86}, "sites": [["Ba", "2e", 0.235, 0.25, 0.2476], ["Pt", "2e", 0.2591, 0.25, 0.6145], ["Pt", "2e", 0.821, 0.25, 0.0047], ["Sn", "2e", 0.7514, 0.25, 0.5005], ["Bi", "2e", 0.3035, 0.25, 0.8761]], "relaxed_in": "r²SCAN+rVV10", "before_relaxation": {"source": "a calculated one from the Open Quantum Materials Database", "space_group": "P2_1/m", "cell": {"a": 4.942, "b": 4.838, "c": 10.861, "beta": 91.96}, "sites": [["Ba", "2e", 0.2356, 0.25, 0.2476], ["Pt", "2e", 0.2589, 0.25, 0.6145], ["Pt", "2e", 0.8224, 0.25, 0.0027], ["Sn", "2e", 0.7509, 0.25, 0.501], ["Bi", "2e", 0.3047, 0.25, 0.8772]]}}, "notes_on_the_results": {"notes": ["The crystal lies 11 meV per atom above another structure of this formula, one from OQMD in space group P2_1/m too but with its atoms arranged differently. That structure has a formation energy of −0.794 eV per atom and 24.9 Å³ per atom, and is listed with 10 atoms in its primitive cell. On its own mesh of k-points, that structure's gap is zero in r²SCAN+rVV10.", "No lower state came from starting with parallel or opposed spins."], "on_the_method": {"known_error": "On compounds with a large volume per atom in our tests, it missed measured formation enthalpies by 0.06 eV per atom and volumes by 1.7% on average. Its competing phases and elements may have used any of our builds. Put on one zero, their energies agreed within 0.13 meV per atom in nine of ten, but about one magnetic run in fifty ended in another state."}}, "run_times": {"relaxation_and_ground_state": ["The learned potential PET-MAD, first guess at the structure, which DFT may not use (10 atoms): 12 s on 4 vCPUs (Intel Xeon).", "r²SCAN+rVV10 single point, 3 runs (10 atoms): from 24 s (128 k-points, light settings) to 31 s (144 k-points, light settings) on 4 vCPUs (Intel Xeon), summing to 80 s.", "r²SCAN+rVV10 single point, 9 runs: from 7 s (10 atoms, 128 k-points, spin-polarised, light settings) to 21 s (20 atoms, 64 k-points, spin-polarised, light settings) on 16 vCPUs, summing to 2.2 min.", "r²SCAN+rVV10 relaxation (10 atoms, 168 k-points, 6 steps): 16 s on 16 vCPUs (AMD EPYC).", "r²SCAN+rVV10 single point with band energies (10 atoms, 168 k-points, bands at 265 k-points): 20 s on 16 vCPUs (AMD EPYC).", "r²SCAN+rVV10 single point with density of states (10 atoms, 72 k-points, 576-point k-mesh for the density of states): 14 s on 16 vCPUs (AMD EPYC).", "r²SCAN+rVV10+SOC single point with density of states (10 atoms, 72 k-points, 576-point k-mesh for the density of states): 45 s on 16 vCPUs (AMD EPYC).", "Together these used 67 vCPU-minutes."]}}